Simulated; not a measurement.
{"formula": "Au2GaAl", "space_group": "R3m", "property": "relaxed structure and formation energy", "method": {"name": "r²SCAN", "program": "dft", "known_error": "On alloys and other crystals with few anions or none in our tests, it missed measured formation enthalpies by 0.05 eV per atom and volumes by 1.5% on average. Its competing phases and elements may have used any of our builds. Put on one zero, their energies agreed within 0.13 meV per atom in nine of ten, but about one magnetic run in fifty ended in another state."}, "notes": ["A learned potential took the relaxation's first steps, and DFT finished it. No distortion of lower symmetry was looked for, except any that an order of spins or orbitals brings, so the crystal may be unstable against one.", "The values with spin–orbit coupling rest on a further run, with no atom moved. All the others leave it out.", "The hull is built from a list of measured and predicted phases of these elements, in the same method. Most of those were relaxed by a learned potential and then loosely by DFT, which in a few left the potential's cell as it was.", "In our tests the cohesive energies of 22 transition metals missed by 0.4 eV per atom on average, and a compound carries its elements' errors in proportion.", "The states at the Fermi level are averaged over about 0.1 eV.", "A label such as Au1 counts that element's sites, in the structure's order.", "The formation energy is relative to fcc Au, α-Ga and fcc Al.", "Our list of phases has no other structure of this formula, so none was compared."], "structure": {"cell": {"a": 3.433, "c": 21.285}, "sites": [["Au", "3a", 0, 0, 0], ["Au", "3a", 0, 0, 0.1694], ["Ga", "3a", 0, 0, 0.4182], ["Al", "3a", 0, 0, 0.5849]], "relaxed_in": "r²SCAN", "before_relaxation": {"source": "a calculated one from the Alexandria database", "space_group": "R3m", "cell": {"a": 3.586, "c": 20.504}, "sites": [["Au", "3a", 0, 0, 0], ["Au", "3a", 0, 0, 0.1706], ["Ga", "3a", 0, 0, 0.4186], ["Al", "3a", 0, 0, 0.5857]]}}, "values": {"formation_energy_eV_per_atom": -0.193, "energy_above_hull_meV_per_atom": 121, "cohesive_energy_eV_per_atom": 3.51, "band_gap_eV": 0.0, "states_at_fermi_level_per_eV_per_atom": 0.32, "unenhanced_sommerfeld_coefficient_mJ_per_K2_per_mol_of_atoms": 0.75, "density_g_per_cm3": 11.25, "volume_Å3_per_atom": 18.1, "magnetic_order": "none", "formation_energy_with_spin_orbit_eV_per_atom": -0.201, "band_gap_with_spin_orbit_eV": 0.0, "states_at_fermi_level_with_spin_orbit_per_eV_per_atom": 0.32, "dimensions_of_bonding": 3, "is_polar": true, "nearest_neighbours_Å": {"Au–Al": 2.64, "Au–Ga": 2.68}, "neighbours": {"Au1": "3 Al at 2.64 Å and 3 Ga at 2.68 Å", "Au2": "3 Al at 2.64 Å and 3 Ga at 2.68 Å", "Ga": "6 Au at 2.68 Å [trigonal prism]", "Al": "6 Au at 2.64 Å [octahedron, angles 81 to 99°]"}, "shortest_distances_of_other_pairs_Å": {"Au–Au": 3.43, "Ga–Ga": 3.43, "Al–Al": 3.43, "Ga–Al": 3.55}, "lowest_mixture_of_other_formulas": [{"formula": "AuGa", "space_group": "Pnma", "share_of_atoms": 0.5, "formation_energy_eV_per_atom": -0.219, "structure_is_from": "the Materials Project"}, {"formula": "Au7Al4", "space_group": "P2_1/m", "share_of_atoms": 0.275, "formation_energy_eV_per_atom": -0.349, "structure_is_from": "our own calculations"}, {"formula": "AuAl2", "space_group": "Fm-3m", "share_of_atoms": 0.225, "formation_energy_eV_per_atom": -0.483, "structure_is_from": "the Materials Project"}], "energy_above_that_mixture_meV_per_atom": 121}, "notes_on_the_results": {"notes": ["No lower state came from starting with parallel spins."]}, "run_times": {"relaxation_and_ground_state": ["The learned potential PET-MAD, first guess at the structure, which DFT may not use (4 atoms): 8 s on 4 vCPUs (AMD EPYC).", "r²SCAN single point, 4 runs (4 atoms): from 9 s (400 k-points, light settings) to 13 s (400 k-points, spin-polarised, light settings) on 4 vCPUs (Intel Xeon), summing to 46 s.", "r²SCAN relaxation (4 atoms, 578 k-points, 6 steps): 22 s on 4 vCPUs (Intel Xeon).", "r²SCAN relaxation (4 atoms, 3,200 k-points, 8 steps): 23 s on 16 vCPUs (Intel Xeon).", "r²SCAN single point with band energies (4 atoms, 722 k-points, bands at 319 k-points): 26 s on 4 vCPUs (Intel Xeon).", "r²SCAN single point with density of states (4 atoms, 2,646 k-points): 42 s on 4 vCPUs (Intel Xeon).", "r²SCAN+SOC single point with density of states (4 atoms, 2,646 k-points): 26 s on 16 vCPUs (Intel Xeon).", "Together these used 23 vCPU-minutes."]}}